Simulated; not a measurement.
{"formula": "K3La(AsO4)2", "space_group": "P2_1", "property": "elastic stiffness", "method": {"name": "r²SCAN, from the stresses under strains of about 1% with the atoms relaxed, at 0 K", "program": "dft", "known_error": "In our tests of r²SCAN on semiconductors and insulators without moments, the bulk modulus was typically 6% from the measured one (167 crystals), and the shear modulus 4%, mostly too high (57)."}, "notes": ["The constants are the independent ones, in Voigt's notation, with x along a and y in the plane of a and b.", "The first three moduli are a polycrystal's, as Hill's means of Reuss's and Voigt's bounds, and they give the sound speeds and the Debye temperature. The hydrostatic bulk modulus is a single crystal's, in the limit of zero pressure. The minimum conductivity is Cahill's estimate of what vibrations alone would carry in the same solid fully disordered, at high temperature, and isn't the crystal's.", "An elastically stable crystal can still have unstable vibrations.", "The remaining notes are on the crystal's structure and ground state.", "The gap in r²SCAN is typically 20 to 30% too narrow, by our tests."], "structure": {"cell": {"a": 7.618, "b": 5.882, "c": 9.946, "beta": 91.35}, "sites": [["K", "2a", 0.0088, 0, 0.1928], ["K", "2a", 0.1408, 0.5113, 0.407], ["K", "2a", 0.3062, 0.9878, 0.9171], ["La", "2a", 0.4908, 0.484, 0.7089], ["As", "2a", 0.2557, 0.4871, 0.0841], ["As", "2a", 0.301, 0.0143, 0.574], ["O", "2a", 0.0382, 0.4733, 0.0994], ["O", "2a", 0.2095, 0.9923, 0.4178], ["O", "2a", 0.2216, 0.2439, 0.6557], ["O", "2a", 0.2618, 0.7775, 0.6645], ["O", "2a", 0.318, 0.4828, 0.9217], ["O", "2a", 0.3335, 0.7299, 0.1562], ["O", "2a", 0.3504, 0.2623, 0.1649], ["O", "2a", 0.4831, 0.5706, 0.4489]], "relaxed_in": "r²SCAN", "starting_structure": "a calculated one from the Materials Project"}, "values": {"bulk_modulus_GPa": 49.5, "shear_modulus_GPa": 24.8, "young_modulus_GPa": 63.7, "poisson_ratio": 0.29, "elastically_stable": true, "elastic_constants_GPa": {"C11": 73.3, "C12": 25.2, "C13": 30.1, "C22": 90.8, "C23": 34.4, "C33": 114, "C44": 23.3, "C55": 23.3, "C66": 18.0, "C15": 4.8, "C25": 2.1, "C35": 2.0, "C46": -0.3}, "density_g_per_cm3": 3.98, "hydrostatic_bulk_modulus_GPa": 48.2, "bulk_modulus_bounds_GPa": [48.2, 50.8], "shear_modulus_bounds_GPa": [24.1, 25.5], "universal_anisotropy_index": 0.35, "bulk_over_shear_modulus": 2.0, "young_moduli_along_x_y_z_GPa": [61.4, 76.4, 94.3], "linear_compressibilities_along_x_y_z_per_TPa": [9.78, 6.77, 4.21], "longitudinal_sound_speed_km_per_s": 4.55, "transverse_sound_speed_km_per_s": 2.49, "mean_sound_speed_km_per_s": 2.78, "debye_temperature_K": 329, "minimum_lattice_thermal_conductivity_W_per_m_K": 0.84}, "ground_state": {"method": "r²SCAN", "program": "dft", "energy_above_hull_meV_per_atom": 0, "magnetic_order": "none"}, "run_times": {"this_property": ["r²SCAN relaxation in a fixed cell for the elastic constants, 9 runs (28 atoms, 48 k-points): from 29 s (4 steps) to 79 s (6 steps) on 16 vCPUs, summing to 7.6 min."]}}